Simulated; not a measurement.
{"formula": "La2Ir2Zn3", "space_group": "C2/m", "property": "optical response and colour of a metal", "method": {"name": "r²SCAN", "program": "dft", "known_error": "In our tests on 21 metals, its reflectance near 633 nm missed the measured one by 4 percentage points in the median, but by 19 to 28 in copper, TiN and AuAl₂, and in an earlier test by 38 in VN."}, "notes": ["The spectrum is that of independent particles, without local fields or spin–orbit coupling. The free electrons' damping isn't calculated, but taken as 0.1 eV. The transitions between bands are smeared by 0.1 eV, and their lifetimes, which would smooth peaks and dips, are left out.", "A reflectance is a flat surface's at normal incidence, and the colour is that of its mirror reflection in daylight. They and ε are means over polarisations. The film is free-standing and has that mean ε, and the sunlight is AM1.5G. The sphere is far smaller than the wavelength, and a value for a range is a mean over photon energy.", "r²SCAN misplaces the f levels of La, so the transitions from or to them are unreliable.", "The lowest plasmon is taken as the first energy at which ε₁ rises through zero with an ε₂ under 2, or under 5 if that zero is sharp. The strongest peak of energy loss can lie far higher. Over 8 eV ε₁ often grazes zero, so the plasmon can be many eV wide, and another zero could have counted. Its energy hasn't been tested against measurement."], "values": {"unscreened_plasma_energy_of_free_electrons_eV": 3.37, "least_unscreened_plasma_energy_over_polarisations_eV": 2.77, "polarisation_of_plasmon_and_onset": "in the direction in which the crystal conducts best", "lowest_plasmon_eV": 13.02, "interband_onset_eV": null, "reflectance_percent": {"450 nm": 48, "550 nm": 50, "633 nm": 51, "650 nm": 51}, "permittivity_at_633_nm": {"ε1": 2.7, "ε2": 18}, "interband_ε2": {"0.5 eV": 49, "0.75 eV": 39, "1 eV": 36, "1.25 eV": 30, "1.5 eV": 22, "2 eV": 18, "3 eV": 14, "5 eV": 8.3}, "colour_CIELAB": {"L*": 76, "a*": 1, "b*": 3, "C*": 3}, "sunlight_absorbed_by_an_opaque_piece_percent": 45, "daylight_through_a_10_nm_film_percent": 27, "width_of_hyperbolic_range_eV": 0.0, "absorption_of_a_small_sphere_in_water_um2_per_um3": {"400 to 700 nm": 15, "700 to 1350 nm": 5.4}, "mean_interband_ε2_from_800_to_2500_nm": 34}, "structure": {"cell": {"a": 10.13, "b": 4.127, "c": 7.43, "beta": 114.09}, "sites": [["La", "4i", 0.358, 0, 0.2359], ["Ir", "4i", 0.3689, 0, 0.8048], ["Zn", "2a", 0, 0, 0], ["Zn", "4i", 0.1504, 0, 0.4424]], "relaxed_in": "r²SCAN", "starting_structure": "a calculated one from the Alexandria database"}, "ground_state": {"method": "r²SCAN", "program": "dft", "energy_above_hull_meV_per_atom": 16, "magnetic_order": "none"}, "notes_on_the_results": {"notes": ["The free electrons' plasma energy is 3.37 eV (3.9 along b, 3.4 at 45° from a and 2.8 at 21° from c). The plasmon is given for light polarised in the direction in which the crystal conducts best. With the transitions between bands, the lowest plasmon lies at 13.02 eV, where that polarisation's ε₁ rises through zero and ε₂, with the free electrons' part, is 0.93.", "For light polarised in the direction in which the crystal conducts best, the ε₂ of the transitions between bands is already over 1 at 0.3 eV, the lowest energy that is looked at, so no onset is given. A clear window, in which it stays under 1 just above the plasmon, is looked for only where the plasmon lies under 5 eV.", "At 633 nm, by axis, ε is −5.4 + 19i along b, 3.9 + 16i at 8° from c and 9.5 + 19i nearly perpendicular to the bc plane. Depending on the polarisation, the reflectance runs from 47 to 59%, a contrast of 12 points.", "The absorption of a small sphere of it in water has no strong, clear peak between 0.5 and 5 eV, but rises to 63 μm² per μm³ by 5 eV. The sphere's plasmon needs ε₁ near −3.5 and a small ε₂.", "From 0.55 eV to 3.60 eV, ε₁ is negative for one polarisation and positive for another. But to count as hyperbolic it has to be larger in size than ε₂ in both, and no such range is 0.05 eV wide. Within that stretch it comes nearest at 1.75 eV, where ε is −8.0 + 19i along b and 7.2 + 17i at 10° from a."]}, "run_times": {"this_property": ["r²SCAN single point with independent-particle optics (7 atoms, 450 k-points, 123 bands, k·p interpolation between the k-points): 2.1 min on 4 vCPUs (AMD EPYC)."]}}